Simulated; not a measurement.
{"formula": "AgFe2GaTe4", "space_group": "I-42m", "property": "magnetic ordering temperature, exchange couplings and magnons", "method": {"name": "r²SCAN linear response, with a classical Monte Carlo", "program": "The DFT code and UppASD 6.0.2", "known_error": "On insulators it came within a fifth of the measured ordering temperature for 10 of 16 in our first test, but within a quarter for only 3 of 11 in a second, where it gave 0.5 to 5 times the measured one."}, "notes": ["The spins are turned slightly, with all the electrons free to relax, and the energy is mapped on E = −Σ J e·e over pairs of unit vectors, so a positive J favours parallel spins.", "The magnons are from linear spin-wave theory without anisotropy.", "The response is on a k-mesh of 64 points, with 172 empty bands and a smearing of 0.05 eV.", "The Curie–Weiss temperature is much rougher than an ordering temperature, and can have the wrong sign where couplings compete.", "A coupling's neighbours are the number of such pairs that an atom of its first site has, on average.", "With the same couplings, quantum spins S would have mean-field and Curie–Weiss temperatures (S + 1)/S times as large as these classical ones.", "For Cr, Mn, Fe and Ni, r²SCAN's couplings are about 1.1 to 1.7 times too strong (judging by Alaei et al., arXiv:2504.15764). Classical spins order too low, which partly hides that in the temperature.", "The values leave out spin–orbit coupling.", "The remaining notes are on the crystal's structure and ground state.", "r²SCAN's large moments can open a gap in a chalcogenide or pnictide of Fe, Co or Ni that is really a metal, as FeSe is, though a real gap may also be over twice as wide.", "r²SCAN+rVV10 can choose the wrong magnetic order, or give one to a crystal that really has none."], "caution": "Some of these results are doubtful; see the notes after them.", "structure": {"cell": {"a": 6.135, "c": 12.218}, "sites": [["Ag", "2a", 0, 0, 0], ["Fe", "4d", 0, 0.5, 0.25], ["Ga", "2b", 0, 0, 0.5], ["Te", "8i", 0.2411, 0.2411, 0.3698]], "relaxed_in": "r²SCAN+rVV10", "starting_structure": "a calculated one from the Materials Project"}, "values": {"neel_temperature_K": 304, "mean_field_temperature_K": 496, "curie_weiss_temperature_K": -502, "model_keeps_the_order": true, "magnon_bandwidth_meV": 70, "fastest_magnon_speed_km_per_s": 33, "slowest_magnon_speed_km_per_s": 15, "mean_spins_with_what_they_induce_μB": {"Fe": 3.67}, "chief_couplings": [{"pair": "Fe–Fe", "distance_Å": 4.34, "neighbours": 4, "spins": "opposed", "J_meV": -30.4}, {"pair": "Fe–Fe", "distance_Å": 7.49, "neighbours": 8, "spins": "parallel", "J_meV": -0.12}, {"pair": "Fe–Fe", "distance_Å": 8.66, "neighbours": 4, "spins": "opposed", "J_meV": -1.8}, {"pair": "Fe–Fe", "distance_Å": 8.66, "neighbours": 4, "spins": "opposed", "J_meV": -0.4}]}, "ground_state": {"method": "r²SCAN+rVV10", "program": "dft", "energy_above_hull_meV_per_atom": 83, "magnetic_order": "antiferromagnetic"}, "notes_on_the_results": {"notes": ["In this calculation it is an insulator. That is judged on a k-mesh, between whose points so narrow a gap may close.", "All of one atom's couplings add up to: Fe +128 meV. In such a sum each counts as positive where it favours this order. The model fades them out between 7 and 14 Å, and each sum is of the faded ones, though the chief couplings are given whole. In the model, parallel spins lie 129 meV per spin above this order, with the structure held.", "In the model this order is stable against every small turn, so no spiral, canting or other order lies lower."]}, "run_times": {"this_property": ["r²SCAN single point (16 atoms, 36 k-points, spin-polarised, light settings): 13 s on 16 vCPUs (AMD EPYC).", "r²SCAN single point with exchange couplings (16 atoms, 64 k-points, spin-polarised): 8.0 min on 16 vCPUs (AMD EPYC).", "UppASD, classical Heisenberg Monte Carlo temperature scan with the model's ground state and spin waves (4 spins and 208 couplings per cell, supercells of some thousands of spins): 40 s on 16 vCPUs (AMD EPYC).", "Together these used 2.4 vCPU-hours."]}}